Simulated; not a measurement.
{"formula": "Mg2Pd3Au4", "space_group": "C2/m", "property": "Mössbauer parameters", "of": {"nucleus": "197Au"}, "method": {"name": "r²SCAN", "program": "dft", "known_error": "Those of linear gold(I) were 11 to 38% too small, and those of square-planar gold(III) up to 1.9 mm/s off, most of all where the measured one is near zero."}, "notes": ["Spin–orbit coupling is left out, which can move the gradients at and beside Au. In our tests it moved some heavy elements' by next to nothing, and Bi's in Bi₂Se₃ by over half."], "values": {"sites": {"Au1": {"isomer_shift_mm_per_s": null, "quadrupole_splitting_mm_per_s": -0.67, "Vzz_1e21_V_per_m2": -6.11, "asymmetry": 0.45, "Vzz_axis": "at 64° to its shortest bond (to Pd)"}, "Au2": {"isomer_shift_mm_per_s": null, "quadrupole_splitting_mm_per_s": 0.71, "Vzz_1e21_V_per_m2": 6.52, "asymmetry": 0.39, "Vzz_axis": "at 46° to its shortest bond (to Pd)"}}}, "structure": {"cell": {"a": 9, "b": 4.056, "c": 8.503, "beta": 108.48}, "sites": [["Mg", "4i", 0.3304, 0, 0.7712], ["Pd", "2a", 0, 0, 0], ["Pd", "4i", 0.3336, 0, 0.4444], ["Au", "4i", 0.0036, 0, 0.3345], ["Au", "4i", 0.3347, 0, 0.1091]], "relaxed_in": "r²SCAN", "starting_structure": "a calculated one from the Alexandria database"}, "ground_state": {"method": "r²SCAN", "program": "dft", "energy_above_hull_meV_per_atom": 45, "magnetic_order": "none"}, "notes_on_the_results": {"notes": ["The parameters are for atoms at rest. Velocities are for the γ ray of 77.3 keV. The splitting has the sign of eQVzz, for the ground level's tabulated quadrupole moment Q of +547 mb (Stone, IAEA, INDC(NDS)-0833, 2021). A site's number counts its element's sites in the structure's order.", "At Au1 the isomer shift comes out as +1.54 mm/s.", "At Au2 the isomer shift comes out as +1.79 mm/s.", "By Löwdin's projections in the DFT code, Au1's d orbitals hold 9.77 electrons, and dxy + dx²−y² − (dxz + dyz)/2 − dz² is +0.01, with z along the axis of Vzz; Au2's d orbitals hold 9.79 electrons, and dxy + dx²−y² − (dxz + dyz)/2 − dz² is −0.01, with z along the axis of Vzz. These counts move charge from anions to cations, so they compare only between sites with like neighbours, and to about 0.03 electron. A positive imbalance makes Vzz more positive, but uneven p orbitals, which aren't counted, often outweigh it.", "The isomer shift is against a source in Pt, from the density at the nucleus by a straight line that is fitted to the measured shifts of 12 sites. It misses those by nearly a fifth of their range, so the shift isn't given as a value."]}, "run_times": {"this_property": ["r²SCAN single point with electric field gradients (9 atoms, 2,800 k-points): 74 s on 16 vCPUs (Intel Xeon).", "r²SCAN single point with electric field gradients on a coarser k-mesh as a check (9 atoms, 1,512 k-points): 48 s on 16 vCPUs (Intel Xeon).", "r²SCAN single point (9 atoms, 675 k-points): 16 s on 16 vCPUs (AMD EPYC).", "Together these used 37 vCPU-minutes."]}}